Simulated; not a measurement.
{"formula": "CaFe2Ga2C", "space_group": "P4/mmm", "property": "magnetic ordering temperature, exchange couplings and magnons", "method": {"name": "r²SCAN linear response, with a classical Monte Carlo", "program": "The DFT code and UppASD 6.0.2"}, "notes": ["The spins are turned slightly, with all the electrons free to relax, and the energy is mapped on E = −Σ J e·e over pairs of unit vectors, so a positive J favours parallel spins.", "The response is on a k-mesh of 500 points, with 132 empty bands and a smearing of 0.1 eV.", "The model leaves out anisotropy, which can hold a collinear order against a small gain.", "The Curie–Weiss temperature is much rougher than an ordering temperature, and can have the wrong sign where couplings compete.", "A coupling's neighbours are the number of such pairs that an atom of its first site has, on average.", "The remaining notes are on the crystal's structure and ground state.", "r²SCAN puts the magnetic metals Cr, Fe and Co too low in energy beside many of their compounds, so one that has been made can seem unstable, most of all where that element is among its competing phases.", "r²SCAN can give a metal moments that are too large, or that the real one lacks, and can choose the wrong order."], "caution": "Some of these results are doubtful; see the notes after them.", "values": {"neel_temperature_K": null, "mean_field_temperature_K": null, "curie_weiss_temperature_K": -263, "model_keeps_the_order": false, "magnon_bandwidth_meV": null, "mean_spins_with_what_they_induce_μB": {"Fe": 1.8}, "chief_couplings": [{"pair": "Fe–Fe", "distance_Å": 2.76, "neighbours": 2, "spins": "opposed", "J_meV": -99.5}, {"pair": "Fe–Fe", "distance_Å": 2.76, "neighbours": 2, "spins": "parallel", "J_meV": 89.7}, {"pair": "Fe–Fe", "distance_Å": 3.9, "neighbours": 2, "spins": "opposed", "J_meV": 16.0}, {"pair": "Fe–Fe", "distance_Å": 3.9, "neighbours": 2, "spins": "opposed", "J_meV": -16.0}, {"pair": "Fe–Fe", "distance_Å": 5.51, "neighbours": 2, "spins": "parallel", "J_meV": -3.6}, {"pair": "Fe–Fe", "distance_Å": 5.51, "neighbours": 2, "spins": "parallel", "J_meV": 1.0}, {"pair": "Fe–Fe", "distance_Å": 6.3, "neighbours": 4, "spins": "parallel", "J_meV": -2.9}, {"pair": "Fe–Fe", "distance_Å": 6.3, "neighbours": 4, "spins": "opposed", "J_meV": -2.0}, {"pair": "Fe–Fe", "distance_Å": 6.87, "neighbours": 4, "spins": "opposed", "J_meV": -4.0}, {"pair": "Fe–Fe", "distance_Å": 6.87, "neighbours": 4, "spins": "opposed", "J_meV": 1.8}, {"pair": "Fe–Fe", "distance_Å": 8.37, "neighbours": 8, "spins": "parallel", "J_meV": -2.3}, {"pair": "Fe–Fe", "distance_Å": 8.37, "neighbours": 8, "spins": "opposed", "J_meV": -0.6}]}, "structure": {"cell": {"a": 3.898, "c": 5.661}, "sites": [["Ca", "1a", 0, 0, 0], ["Fe", "2e", 0, 0.5, 0.5], ["Ga", "2h", 0.5, 0.5, 0.2236], ["C", "1b", 0, 0, 0.5]], "relaxed_in": "r²SCAN", "starting_structure": "a calculated one from the Alexandria database"}, "ground_state": {"method": "r²SCAN", "program": "dft", "energy_above_hull_meV_per_atom": 168, "magnetic_order": "antiferromagnetic"}, "notes_on_the_results": {"notes": ["In this calculation it is a metal.", "All of one atom's couplings add up to: Fe +368 meV. In such a sum each counts as positive where it favours this order. The model fades them out between 7 and 14 Å, and each sum is of the faded ones, though the chief couplings are given whole. Pairs that the crystal's symmetry relates have different couplings in this order, which no Heisenberg model on a rigid lattice would give. One cause may be that the order strains the cell, so that the pairs' lengths differ from those listed by up to 0.07 Å. The couplings are therefore averaged for all but the magnons, and then add up to: Fe +17.4 meV. In the model, parallel spins lie 43 meV per spin above this order, with the structure held.", "Cooled in UppASD, the model ends in another collinear order, 26 meV per spin below this order. That gain is 75.1% of the cooled state's energy. In that state the Fe–Fe pairs at 3.90 Å that are opposed in this order have a mean cosine of 0.00, and the Fe–Fe pairs at 6.87 Å that are opposed in this order have a mean cosine of 0.00.", "In a classical Monte Carlo (UppASD) the cooled state orders at 153 K, against 270 K in mean field. Since that state isn't the collinear order that was calculated, neither of its temperatures is given as a value. Couplings from small turns may not hold so far from the calculated order, so they suggest only that turning some spins would lower it. The order's stiffness depends on distant couplings, which fade out of the model between 7 and 14 Å, so the Monte Carlo's figure is rough.", "The remaining notes are on the crystal's structure and ground state.", "In its magnetic order, a distortion strains the crystal by up to 1.3%, which is averaged out in the structure that is given."]}, "run_times": {"this_property": ["r²SCAN single point (12 atoms, 96 k-points, spin-polarised, light settings): 12 s on 4 vCPUs (AMD EPYC).", "r²SCAN single point with exchange couplings (12 atoms, 500 k-points, spin-polarised): 34 min on 16 vCPUs (AMD EPYC).", "UppASD, classical Heisenberg Monte Carlo temperature scan with the model's ground state and spin waves (4 spins and 552 couplings per cell, supercells of some thousands of spins): 53 s on 16 vCPUs (AMD EPYC).", "Together these used 9.4 vCPU-hours."]}}